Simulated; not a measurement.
{"step": "iPr-amd* + H2O* → HiPr-amd* + OH*", "abbreviations": {"HiPr-amd": "N,N'-diisopropylacetamidine, C8H18N2", "iPr-amd": "N,N'-diisopropylacetamidinate, C8H17N2"}, "face": "Co(0001)", "about": "Part of a network of reactions for the thermal atomic layer deposition of Co on itself. The slab was cut from the crystal at rev-vdW-DF2's lattice (a = 2.478, c = 4.003 Å), and is 6.0 Å thick, with its lowest 50% of atoms held. It's a magnet in rev-vdW-DF2, with up to 1.7 μB on an atom, and the learned potentials that proposed its structures take no spin. In rev-vdW-DF2's tests of this slab with Cl, CO and an adatom, a finer k-mesh than the energies' moved an energy of adsorption by up to 0.02 eV (1.2%), a wider cell (where the site was the same) by 0.01 eV (0.7%), and more held layers by 0.02 eV (0.9%), where the percentages are of those energies' mean size. r²SCAN+rVV10 makes the clean slab a stronger magnet than rev-vdW-DF2 does (1.80 μB an atom against 1.67), and can stand apart on it: counted from CH₄ and H₂, it puts a C atom 0.67 eV higher, against at most 0.13 on the pure metals without spin.", "method": "Plane-wave PAW DFT in our DFT code. rev-vdW-DF2 made the structures and vibrations, from starts that learned potentials proposed, and r²SCAN+rVV10, optB88-vdW and RPBE are single points on those structures. optB88-vdW is close kin to rev-vdW-DF2, so their agreement shows little, and RPBE has no dispersion, so it binds large fragments too weakly. A star marks what is adsorbed. Each fragment is alone in its cell on a clean face, where a film that grows is crowded and rough. Energies are electronic, with no zero-point energy unless they say so. The slab is Co100, with its lowest 50 atoms held, in a cell of 1.33 nm² by 25 Å, with a dipole correction. Its k-mesh is 2×2 shifted for structures and 2×2 shifted for energies, which are extrapolated from a Gaussian smearing of 0.2 eV. Each energy had a search for lower electronic states. rev-vdW-DF2's also tested for a magnet, and the other methods have spin only where it found one. Wavenumbers are with the slab held still, so by the reduced mass the stretch of a bond to one of its atoms is too low, by up to about half where that atom is much the lighter. Reactants and products are each at their lowest found, and apart, from runs that aren't among those timed here. Atoms count as bonded within 1.22 times the sum of their covalent radii plus 0.1 Å, and hollows of different stacking aren't told apart.", "search": "The learned potential PET-MAD began 18 scans and 40 guesses with the bonds half made, and refined the lowest, which it also tried at 24 other places. Another learned potential climbed from 32 copies of the lowest tops. DFT tried 3 of the lowest paths, and a lower one may exist. Moves between sites and conformers are taken to be faster than the step. One calculator jumped between all these structures, which is the likely cause of any warning on its trajectory's energy.", "known_errors": ["Against 15 barriers of small molecules on Ru, Rh, Ir and NiAl, derived from measurements (three are those of functionals that match molecular beams, one of them RPBE), the mean absolute error was 0.41 eV (46% of the mean size) in rev-vdW-DF2, 0.50 (55%) in r²SCAN+rVV10, 0.35 (39%) in optB88-vdW and 0.16 (18%) in RPBE. On average rev-vdW-DF2 put the 7 from the gas 0.56 eV (77%) too low, the 5 splittings on the surface 0.29 eV (31%) too low and the 3 recombinations 0.28 eV (22%) too high. In rev-vdW-DF2, 29 differences between them of over 0.2 eV (0.87 on average) were 58% off, and 86% had the right sign. So rev-vdW-DF2 missed our pass mark (0.2 eV and 25%, with differences under 50% off and 85% right in sign). RPBE met it. Trends between faces are barely tested. No measured case had a halogen, a precursor or a large ligand, or was on Mo or a silicide.", "A random 162 steps were searched again on PET-MAD alone, about three times as hard and from another seed. In rev-vdW-DF2 its top was over 0.1 eV lower (about 14% of a typical barrier) in 24, and that much higher in 11. Only 10 of the lower ones were converged saddles that lead to the products, and those were at most 0.5 eV lower.", "As a test of the program alone, VASP made r²SCAN+rVV10 single points on the same structures for 1099 steps of smaller fragments without spin. Its barriers differed from our DFT code's by a mean 0.004 eV (0.6% of their mean size), and by at most 0.03."], "outcome": "The top is a saddle that was converged on DFT's forces, with a negative curvature along its mode. DFT relaxations from its two sides gave the structures before and after it. Those could stop at 0.05 eV/Å, so either may be a shelf and no true minimum.", "top_above_the_reactants_eV": {"rev-vdW-DF2": 0.35, "r²SCAN+rVV10": 0.31, "optB88-vdW": 0.34, "RPBE": 0.55, "range": "0.24 eV, 62% of their mean size (0.04 eV without RPBE)"}, "reaction_energy_eV": {"rev-vdW-DF2": -0.31, "r²SCAN+rVV10": -0.29, "optB88-vdW": -0.28, "RPBE": 0.16, "range": "0.47 eV, 181% of their mean size (0.03 eV without RPBE)", "signs": "differ, but only by RPBE's"}, "rates": {"about": "By transition-state theory, at kT/h over the highest in free energy of the top and the two sides, with no tunnelling, diffusion or count of equivalent paths. Where two fragments meet, a constant is per site, and is to be multiplied by both coverages. The adsorbate's atoms vibrate harmonically on a rigid slab, with imaginary modes and those under 50 cm⁻¹ raised to that, which understates the entropy of what is loosely bound.", "°C": [200, 300, 400], "forward": {"rev-vdW-DF2_zero_point_change_to_the_top_eV": -0.07, "rev-vdW-DF2_prefactor_over_the_top_at_300_°C_per_s": "1.6e+11", "log10_rate_constant_per_s": {"rev-vdW-DF2": [8.3, 8.7, 9.0], "r²SCAN+rVV10": [8.7, 9.1, 9.3], "optB88-vdW": [8.4, 8.8, 9.1], "RPBE": [6.1, 6.9, 7.5], "range": [2.6, 2.2, 1.8], "range_without_RPBE": [0.4, 0.4, 0.3]}}, "backward": {"rev-vdW-DF2_zero_point_change_to_the_top_eV": -0.09, "rev-vdW-DF2_prefactor_over_the_top_at_300_°C_per_s": "2.6e+13", "log10_rate_constant_per_s": {"rev-vdW-DF2": [7.3, 8.4, 9.1], "r²SCAN+rVV10": [7.9, 8.9, 9.6], "optB88-vdW": [7.7, 8.7, 9.4], "RPBE": [10.2, 10.8, 11.2], "range": [2.9, 2.4, 2.1], "range_without_RPBE": [0.6, 0.5, 0.5]}}}, "in_rev-vdW-DF2": {"apart": {"iPr-amd*": "N to 2 Co; H to 1 Co; N to 1 Co", "H2O*": "O to 1 Co", "HiPr-amd*": "C to 1 Co; N to 2 Co; N to 1 Co", "OH*": "O to 3 Co"}, "along_the_path": {"before": {"eV_against_the_top_on_the_structures_mesh": -0.14, "parting_O28–H30_Å": 1.0, "forming_N17–H30_Å": 1.88, "bonded": "N to 1 Co (×2); O to 1 Co"}, "top": {"eV_against_the_top_on_the_structures_mesh": 0.0, "parting_O28–H30_Å": 1.1, "forming_N17–H30_Å": 1.45, "bonded": "N to 1 Co (×2); O to 2 Co"}, "after": {"eV_against_the_top_on_the_structures_mesh": -0.24, "parting_O28–H30_Å": 1.7, "forming_N17–H30_Å": 1.06, "bonded": "N to 1 Co (×2); O to 2 Co"}}, "at_the_top": {"bonds_to_the_slab_Å": {"N6–Co(s)": [1.99], "N17–Co(s)": [2.15], "O28–Co(s)": [2.17, 2.17]}, "own_bonds_Å": {"C1–C5": 1.51, "C5–N6": 1.32, "N6–C7": 1.49, "C7–C9": 1.53, "C7–C13": 1.53, "C5–N17": 1.39, "N17–C18": 1.5, "C18–C20": 1.52, "C18–C24": 1.53}, "bader_charge_e": -0.56, "bader_charges_e": {"C1": 0.02, "C5": 0.96, "N6": -1.11, "C7": 0.32, "C9": 0.01, "C13": 0.02, "N17": -1.07, "C18": 0.33, "C20": 0.0, "C24": 0.01, "O28": -1.18}, "work_function_eV": {"clean": 5.22, "with_it": 3.62}, "d_band_centre_of_the_bonded_atoms_when_clean_eV": -1.39, "moment_of_the_cell_μB": {"clean": 165.6, "with_it": 165.22}, "largest_move_of_a_slab_atom_Å": 0.21, "wavenumbers_cm-1": "125i 62 68 77 85 109 122 135 141 153 164 181 183 208 223 242 274 323 328 342 351 373 385 427 435 474 489 497 577 670 690 763 790 861 872 891 898 926 930 973 1000 1004 1061 1072 1100 1114 1130 1149 1158 1199 1229 1277 1288 1309 1320 1334 1348 1350 1356 1370 1392 1407 1415 1422 1424 1425 1437 1443 1448 1464 1503 1766 2667 2723 2819 2924 2931 2941 2952 2959 2968 2986 2992 3006 3010 3012 3015 3022 3152 3599", "structure_Å": "C1 0.00 0.00 4.39; H2 -0.43 -0.86 4.92; H3 -0.52 0.89 4.73; H4 1.05 0.08 4.70; C5 -0.11 -0.18 2.89; N6 -0.78 0.67 2.14; C7 -1.55 1.79 2.73; H8 -2.02 2.28 1.84; C9 -0.71 2.91 3.35; H10 0.17 3.12 2.72; H11 -1.32 3.83 3.38; H12 -0.36 2.72 4.37; C13 -2.77 1.34 3.54; H14 -3.35 0.61 2.96; H15 -2.52 0.89 4.52; H16 -3.42 2.21 3.73; N17 0.43 -1.33 2.32; C18 1.40 -2.06 3.19; H19 1.02 -2.02 4.23; C20 1.48 -3.54 2.88; H21 2.07 -3.73 1.95; H22 2.05 -4.06 3.67; H23 0.50 -4.03 2.79; C24 2.78 -1.42 3.18; H25 3.28 -1.58 2.20; H26 2.74 -0.33 3.34; H27 3.43 -1.87 3.94; O28 -1.60 -2.73 1.83; H29 -2.26 -3.05 2.48; H30 -0.75 -2.15 2.21; Co(s) -0.85 0.59 0.15; Co(s) 0.48 -1.52 0.18; Co(s) -2.13 -1.61 0.05; Co(s) -0.88 -3.74 0.05"}}, "notes": ["Whatever has over nine atoms other than H is in a wider cell than the rest. Each energy is taken against its own cell's clean slab."], "run_times": ["a search for a fragment's poses with the learned potential PET-MAD (127 atoms): 1,775 s on 16 vCPUs (Intel Xeon).", "a search for a step's saddles with the learned potential PET-MAD (130 atoms): 3,198 s on 16 vCPUs (AMD EPYC).", "rev-vdW-DF2 search for a saddle and its ends in our DFT code, with the learned potential PET-MAD choosing the steps, 2 runs (130 atoms): 1,248 to 8,169 s each on 16 vCPUs (AMD EPYC, Intel Xeon).", "rev-vdW-DF2 relaxation of a slab in our DFT code (100 atoms): 225 s on 16 vCPUs (AMD EPYC).", "rev-vdW-DF2 single point on a slab in our DFT code, with a search for lower electronic states, 3 runs (100 to 130 atoms): 491 to 685 s each on 16 vCPUs (AMD EPYC, Intel Xeon).", "r²SCAN+rVV10 single point on a slab in our DFT code, with a search for lower electronic states, 2 runs (100 to 130 atoms): 836 to 1,029 s each on 16 vCPUs (Intel Xeon).", "optB88-vdW single point on a slab in our DFT code, with a search for lower electronic states, 2 runs (100 to 130 atoms): 289 to 691 s each on 16 vCPUs (AMD EPYC, Intel Xeon).", "RPBE single point on a slab in our DFT code, with a search for lower electronic states, 2 runs (100 to 130 atoms): 297 to 926 s each on 16 vCPUs (AMD EPYC, Intel Xeon).", "searches for saddles and their ends with a learned potential, and not DFT (130 atoms): 23 s on one shared H100.", "rev-vdW-DF2 force constants of an adsorbate by finite differences in our DFT code, 5 runs (130 atoms): 2,528 to 7,572 s each on 16 vCPUs (AMD EPYC, Intel Xeon)."]}